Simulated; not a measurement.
{"formula": "VSeBr", "space_group": "C2/m", "property": "refractive index and optical absorption", "method": {"name": "r²SCAN+rVV10 by independent particles, moved to HSE06's gap, without excitons, local fields, phonons or spin–orbit coupling", "program": "dft", "known_error": "We have no test on magnets, and in our tests on 54 other crystals with direct gaps over 1.2 eV, it missed the refractive index measured below the gap by 3% on average."}, "notes": ["In a magnet one shift for all transitions is crude, and those within an ion's own shell, which colour many such crystals, are missing. Local fields would lower the index and the absorption most for light polarised perpendicular to its layers. In our tests on four layered semiconductors, that index less the one within the layers was 0.2 to 0.6 too high, so a large birefringence may be half the real one, and a small one many times too small or of the wrong sign.", "HSE06 can hold up moments and open a false gap in a compound that is really a metal, as many with one d electron or a mixed valence are.", "The onsets share the error of HSE06's gap. In our tests on 44 magnetic insulators of 3d metals, HSE06 missed the measured gap, mostly an edge of absorption, by 0.7 eV on average, and was usually too wide.", "Coordinates of k are in the reciprocal axes of the conventional cell.", "The remaining notes are on the crystal's structure and ground state.", "Without a U, the gap in r²SCAN+rVV10 of a compound with moments on an open d shell can be several times too narrow.", "r²SCAN+rVV10 can choose the wrong magnetic order, or give one to a crystal that really has none."], "structure": {"cell": {"a": 12.654, "b": 3.638, "c": 6.161, "beta": 99.57}, "sites": [["V", "4i", 0.2485, 0, 0.2929], ["Se", "4i", 0.3761, 0, 0.6297], ["Br", "4i", 0.138, 0, 0.8794]], "relaxed_in": "r²SCAN+rVV10", "starting_structure": "a calculated one from the Alexandria database"}, "values": {"refractive_index_at_long_wavelengths": 2.8, "electronic_permittivity": 7.81, "refractive_index_at_589_nm": 3.05, "refractive_index_at_589_nm_by_polarisation": {"perpendicular to the bc plane": 2.52, "along b": 3.14, "along c": 3.48}, "birefringence_at_long_wavelengths": 0.39, "birefringence_at_589_nm": 0.957, "abbe_number": null, "onset_of_direct_absorption_at_1_per_μm_eV": 1.38, "onset_above_band_gap_eV": 0.04, "onset_of_direct_absorption_at_10_per_μm_eV": 1.94, "direct_absorption_at_589_nm_per_μm": 21, "efficiency_of_an_ideal_solar_cell_0.5_μm_thick_by_direct_absorption_percent": 32.0}, "ground_state": {"method": "r²SCAN+rVV10", "program": "dft", "energy_above_hull_meV_per_atom": 0, "magnetic_order": "ferromagnetic"}, "notes_on_the_results": {"notes": ["Every transition is moved up by 0.68 eV, which makes the least direct gap 1.38 eV, as in HSE06. The band gap in HSE06 is 1.34 eV, and without phonons nothing is absorbed between the two.", "The transition across r²SCAN+rVV10's least direct gap, at the zone-boundary point k = (1, 0, 0), is weak: its Kane energy 2|p|²/m is 0.20 eV, as a mean over polarisations. The first transition at that point whose mean Kane energy is 1 eV or more lies 2.23 eV higher.", "Some polarisation reaches 1 per μm at 1.38 eV, and at 1.48 eV all of them do, a spread of 0.10 eV. The first polarisation lies along b and the last at 45° from c, 90° apart.", "Up to 8 eV, the mean ε₂, smoothed by 0.1 eV, has peaks of 3.0 at 1.6 eV, 6.6 at 2.4 eV, 8.5 at 4.3 eV and 7.9 at 5.3 eV.", "Light of 589 nm lies above the direct gap, so the index there is the real part of a complex one, which we haven't tested and which can change fast with the wavelength. The mean index doesn't rise from 656 nm to 486, where it is 3.34 and 2.56, so it has no Abbe number.", "Sunlight (AM1.5G) offers 35.1 mA/cm² above the band gap of 1.34 eV, of which a film 500 nm thick on a mirror, with no reflection at its front, absorbs 33.4. With only the radiative loss of a perfect absorber with that gap, a film's efficiency would be 32.0%."]}, "run_times": {"this_property": ["HSE06 single point with band energies (6 atoms, 64 k-points, bands at 6 k-points, spin-polarised): 32 s on 16 vCPUs (Intel Xeon).", "r²SCAN+rVV10 single point with independent-particle optics (6 atoms, 288 k-points, 144-point k-mesh for the optics, 75 bands, k·p interpolation between the k-points, spin-polarised): 12 s on 16 vCPUs (AMD EPYC).", "r²SCAN+rVV10 single point with independent-particle optics (6 atoms, 288 k-points, 1 k-point for the optics, 20 empty bands, spin-polarised): 12 s on 16 vCPUs (AMD EPYC).", "Together these used 15 vCPU-minutes."]}}